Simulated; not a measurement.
{"formula": "Hf3ZrO8", "space_group": "P-1", "property": "point defect", "of": {"defect": "Al on Zr's site"}, "method": {"name": "HSE06 supercell at one k-point, with the atoms held where r²SCAN left them after a search in PBEsol, and corrected for its size", "program": "VASP 6.6.1, with our DFT code for the band gap and the permittivities, and pydefect 0.10.1 for the correction", "known_error": "Only two deep acceptors' levels were checked, which were 0.06 and 0.13 eV deeper than measured; it binds localised holes less deeply than our study in r²SCAN, by up to 2 eV in the widest gaps."}, "notes": ["Charges from +1 to −1 were calculated, in a supercell of 96 atoms whose images lie 10.6 Å apart. There, at one mean-value k-point, away from Γ, VASP relaxed seven defect structures with PBEsol, and then, with r²SCAN, the best at each charge that the defect held. A relaxation stops, often at its first step in the second functional, once it is predicted to gain under 4 meV more in the first or 8 meV in the second, and that gain is counted. One that runs out of steps may have up to 50 meV left. The size correction (after Kumagai and Oba) uses a static permittivity of 15 to 21 by axis.", "VASP then ran HSE06 on four of the defect's structures and on the perfect cell, with the atoms held. Those are the states that were stable in r²SCAN or might become so, and the hybrid hasn't tested any other charge. The valence-band top is the perfect cell's highest level, moved by r²SCAN's step from its k-point to the true top, and the gap of 5.5 eV is HSE06's by our DFT code. These values leave out spin–orbit coupling, which hardly changes the ground state's gap.", "This Al has no valence electron left to give once the defect's charge is −1, so at +1 the further holes are on the host's atoms, some of which may have formed a new bond. Only the nearest neighbours are listed, so longer bonds may be left out.", "The remaining notes are on the crystal's structure and ground state.", "The gap in r²SCAN is typically 20 to 30% too narrow, by our tests."], "caution": "Some of these results are doubtful; see the notes after them.", "values": {"host_band_gap_eV": 5.51, "stable_charges": [1, -1], "transition_levels": [{"charges": "+1/-1", "above_valence_band_eV": 1.02, "below_conduction_band_eV": 4.49}]}, "structure": {"cell": {"a": 5.124, "b": 5.304, "c": 10.385, "alpha": 89.94, "beta": 89.92, "gamma": 80.54}, "sites": [["Hf", "2i", 0.2232, 0.2082, 0.4791], ["Hf", "2i", 0.2236, 0.2084, 0.9794], ["Hf", "2i", 0.2244, 0.7089, 0.7712], ["Zr", "2i", 0.224, 0.7088, 0.2711], ["O", "2i", 0.0497, 0.9791, 0.1281], ["O", "2i", 0.0504, 0.4769, 0.1206], ["O", "2i", 0.0526, 0.9777, 0.6284], ["O", "2i", 0.0536, 0.4797, 0.6207], ["O", "2i", 0.4289, 0.3458, 0.8335], ["O", "2i", 0.4303, 0.342, 0.3333], ["O", "2i", 0.4306, 0.844, 0.4175], ["O", "2i", 0.4314, 0.8451, 0.9164]], "relaxed_in": "r²SCAN", "starting_structure": "an ordered model of a disordered alloy, made by putting other elements into a structure from the Materials Project or the Crystallography Open Database and relaxing it with the learned potential PET-OMat"}, "ground_state": {"method": "r²SCAN", "program": "our DFT code", "energy_above_hull_meV_per_atom": 0, "magnetic_order": "none"}, "notes_on_the_results": {"notes": ["As the Fermi level rises through the gap, the defect's charge goes from +1 to −1. (+1/−1) lies 1.02 eV above the valence-band top and 4.49 eV below the conduction-band bottom. It takes more than one electron at once (negative U), and there the charge 0 lies 0.13 eV higher.", "Counting from the valence-band top, the study from r²SCAN's energies, in the same gap, has (+1/0) unsettled at 0.59 eV; (0/−1) at 1.18 eV. That study's energy at a charge of 0 isn't plain r²SCAN's, whose self-interaction tends to spread a carrier. The trapped hole's energy is taken from its orbital, as calculated in the same structure without that carrier.", "At a charge of −1, it has 6 O at 1.87 to 2.20 Å, where Zr had 7 O at 2.05 to 2.26 Å (of which 1 O is now 2.78 Å away). At a charge of +1, it has 6 O at 1.88 to 2.23 Å, where Zr had 7 O at 2.05 to 2.26 Å (of which 1 O is now 2.61 Å away), and lies 0.4 Å off the site, and one O atom has moved 0.8 Å off its site.", "At a charge of +1, HSE06 leaves a force of 1.1 eV/Å, net of any in the perfect cell, on an atom, so that state might gain up to some tenths of an eV by relaxing. With self-interaction taken out, the study in r²SCAN traps a hole 1.18 eV from the valence-band top, at a charge of 0. Methods can differ by half an eV or more on such a carrier, even on one structure.", "HSE06 often makes so wide a gap too narrow, by a few tenths of an eV or, in the widest, by over 2 eV, so levels may lie further from one edge or both than is given, and one just inside the true gap may be missed."]}, "run_times": {"this_property": ["Our DFT code, r²SCAN single point (24 atoms, 40 k-points): 18 s on 4 vCPUs (AMD EPYC).", "Our DFT code, HSE06 single point with band energies (24 atoms, 18 k-points, bands at 2 k-points): 1.8 min on 16 vCPUs (AMD EPYC).", "Our DFT code, r²SCAN single point with band energies (24 atoms, 72 k-points, bands at 4 k-points): 12 s on 16 vCPUs (AMD EPYC).", "Our DFT code, r²SCAN DFPT Γ-point phonons, permittivity and Born charges with their ground state (24 atoms, 40 k-points, further k-points of its own for the field's response): 94 s on 16 vCPUs (AMD EPYC).", "pydefect, finite-size charge corrections, 18 runs: 2 to 4 s each on 4 vCPUs (AMD EPYC), summing to 60 s.", "Its runs, timed or not, include those on the perfect crystal, and the semilocal search for the defect's structures."]}}